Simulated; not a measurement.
{"formula": "Ag3InGa2Se6", "space_group": "I-4", "property": "large polarons", "method": {"name": "r²SCAN+rVV10, by Fröhlich's model and Feynman's solution of it, from the band masses, the Born charges and the vibrations at Γ, with the response to a field in r²SCAN", "program": "dft", "known_error": "In our tests on six simple semiconductors and halides, the electrons' coupling lay within 20% of the value that follows from measurements in five (listed by Devreese, arXiv:cond-mat/0004497) and was half of it in CuCl (whose measured phonon we took from memory), and holes, edges of d or f bands and compounds of Pb, Bi or Po weren't tested."}, "notes": ["Spin–orbit coupling is left out. Where an edge is made of the levels of In or Se, other than s levels, it can change that carrier's mass severalfold, and the other values change with the mass.", "Masses are in electron masses, at the polar phonons' energy from each band edge, and α is the Fröhlich coupling. The model leaves out short-range forces, which can trap a carrier whatever its α.", "The remaining notes are on the crystal's structure and ground state.", "r²SCAN+rVV10 puts Cu's and Ag's filled d levels too high, so such a compound's gap is typically 0.6 to 1.1 eV too narrow, and can close."], "caution": "Some of these results are doubtful; see the notes after them.", "values": {"electron_frohlich_coupling": 0.242, "electron_polaron_binding_meV": 5.8, "electron_polaron_mass_m_e": 0.094, "hole_frohlich_coupling": 0.525, "hole_polaron_binding_meV": 13, "hole_polaron_mass_m_e": 0.41, "mean_longitudinal_polar_phonon_meV": 24}, "structure": {"cell": {"a": 6.027, "c": 33.686}, "sites": [["Ag", "2a", 0, 0, 0], ["Ag", "2c", 0, 0.5, 0.25], ["Ag", "4e", 0, 0, 0.3364], ["Ag", "4f", 0, 0.5, 0.5798], ["In", "4e", 0, 0, 0.166], ["Ga", "2b", 0, 0, 0.5], ["Ga", "2d", 0, 0.5, 0.75], ["Ga", "4f", 0, 0.5, 0.0804], ["Se", "8g", 0.2189, 0.2512, 0.46], ["Se", "8g", 0.229, 0.2606, 0.1204], ["Se", "8g", 0.2341, 0.2666, 0.7904]], "relaxed_in": "r²SCAN+rVV10", "starting_structure": "a calculated one from the Materials Project"}, "ground_state": {"method": "r²SCAN+rVV10", "program": "dft", "energy_above_hull_meV_per_atom": 1, "magnetic_order": "none"}, "notes_on_the_results": {"notes": ["ε∞ is 7.92 and ε₀ is 10.7, and 1/ε∞ − 1/ε₀, as a mean over directions, is 0.0332. The longitudinal polar modes that screen most lie between 16 and 32 meV.", "Electrons, at Γ: the conductivity mass is 0.090, and α uses ⟨√m⟩² = 0.087. Summed over the polar modes, α is 0.24, and with a mean phonon of 24 meV the length √(ħ/2mω) is 42.6 Å. The polaron is bound by 5.8 meV, and its mass is 0.094.", "Holes, at Γ: the conductivity mass is 0.36, and α uses ⟨√m⟩² = 0.41. Summed over the polar modes, α is 0.52, and with a mean phonon of 24 meV the length √(ħ/2mω) is 19.8 Å. The polaron is bound by 12.6 meV, and its mass is 0.41. With the band's anisotropy, the coupling adds to the polaron's mass, to first order, as α = 0.76 would in a round band. By direction and band, the masses run from about 0.089 to 1.0 or more, so one mass stands for them only roughly.", "Each band within 0.12 eV of an edge is calculated out to 0.4 Å⁻¹ from it, and interpolated smoothly between the calculated directions. The conductivity mass is from the carriers' mean squared speed in those bands, by Boltzmann's weights. Their kT is set to two fifths of the phonons' energy, so that a parabolic band's current would be carried at that energy.", "For the coupling and the range of masses, a band is taken as a parabola in each direction, which understates α and the polaron's mass where it flattens further out. Where it doesn't reach the phonons' energy, the parabola is fitted where it comes nearest to that, and is rough. In the coupling, a split-off band counts by its Boltzmann factor at 300 K, or is left out if it's over 0.04 eV away and flat in some direction. A polaron's mass is the conductivity mass times the factor that Feynman's whole solution gives for the ellipsoid that best fits its band.", "The lowest vibration at Γ, at 17 cm⁻¹, is too near zero to tell whether the crystal would distort.", "With so narrow a calculated gap, ε∞ and a light band's mass can be far off, and the polarons' values with them."]}, "run_times": {"this_property": ["r²SCAN+rVV10 finite-difference Γ-point phonons with their ground state (24 atoms, 72 k-points): 21 min on 16 vCPUs (AMD EPYC).", "r²SCAN DFPT permittivity and Born charges with their ground state (24 atoms, 72 k-points, further k-points of its own for the field's response): 13 s on one H100 GPU.", "r²SCAN+rVV10 single point with band energies (24 atoms, 49 k-points, bands at 49 k-points): 45 s on 16 vCPUs (AMD EPYC).", "r²SCAN+rVV10 single point with band energies (24 atoms, 49 k-points, bands at 169 k-points): 4.2 min on 16 vCPUs (Intel Xeon).", "Together these used 6.9 vCPU-hours and 13 s of an H100."]}}